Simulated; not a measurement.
{"formula": "La2YIr9", "space_group": "R-3m", "property": "optical response and colour of a metal", "method": {"name": "r²SCAN", "program": "dft", "known_error": "In our tests on 21 metals, its reflectance near 633 nm missed the measured one by 4 percentage points in the median, but by 19 to 28 in copper, TiN and AuAl₂, and in an earlier test by 38 in VN."}, "notes": ["The spectrum is that of independent particles, without local fields or spin–orbit coupling. The free electrons' damping isn't calculated, but taken as 0.1 eV. The transitions between bands are smeared by 0.1 eV, and their lifetimes, which would smooth peaks and dips, are left out.", "A reflectance is a flat surface's at normal incidence, and the colour is that of its mirror reflection in daylight. They and ε are means over polarisations. The film is free-standing and has that mean ε, and the sunlight is AM1.5G. The sphere is far smaller than the wavelength, and a value for a range is a mean over photon energy.", "r²SCAN misplaces the f levels of La, so the transitions from or to them are unreliable.", "The lowest plasmon is taken as the first energy at which ε₁ rises through zero with an ε₂ under 2, or under 5 if that zero is sharp."], "structure": {"cell": {"a": 5.329, "c": 26.696}, "sites": [["La", "6c", 0, 0, 0.1394], ["Y", "3a", 0, 0, 0], ["Ir", "3b", 0, 0, 0.5], ["Ir", "6c", 0, 0, 0.3317], ["Ir", "18h", 0.1646, 0.8354, 0.4127]], "relaxed_in": "r²SCAN", "starting_structure": "a calculated one from the Alexandria database"}, "values": {"unscreened_plasma_energy_of_free_electrons_eV": 2.99, "least_unscreened_plasma_energy_over_polarisations_eV": 2.93, "polarisation_of_plasmon_and_onset": "none, as they are those of the mean ε", "lowest_plasmon_eV": null, "interband_onset_eV": null, "reflectance_percent": {"450 nm": 59, "550 nm": 59, "633 nm": 63, "650 nm": 64}, "permittivity_at_633_nm": {"ε1": -6.0, "ε2": 29}, "interband_ε2": {"0.5 eV": 95, "0.75 eV": 61, "1 eV": 49, "1.25 eV": 45, "1.5 eV": 43, "2 eV": 27, "3 eV": 18, "5 eV": 9.6}, "plasmonic_quality_−ε1/ε2_at_633_nm": 0.21, "colour_CIELAB": {"L*": 82, "a*": 2, "b*": 1, "C*": 2}, "sunlight_absorbed_by_an_opaque_piece_percent": 37, "daylight_through_a_10_nm_film_percent": 17, "width_of_hyperbolic_range_eV": 0.0, "absorption_of_a_small_sphere_in_water_um2_per_um3": {"400 to 700 nm": 11, "700 to 1350 nm": 3.3}, "mean_interband_ε2_from_800_to_2500_nm": 55}, "ground_state": {"method": "r²SCAN", "program": "dft", "energy_above_hull_meV_per_atom": 36, "magnetic_order": "none"}, "notes_on_the_results": {"notes": ["The free electrons' plasma energy is 2.99 eV (2.9 across c and 3.1 along c). The mean ε₁ first rises through zero at 0.84 eV, but with an ε₂ of 59 that is too damped to count as a plasmon. The mean ε has no plasmon up to 24 eV.", "The mean ε₂ of the transitions between bands is already over 1 at 0.3 eV, the lowest energy that is looked at, so no onset is given.", "At 633 nm, depending on the polarisation, it reflects 61% across c and 68% along c, a contrast of 7 points.", "The absorption of a small sphere of it in water has no strong, clear peak between 0.5 and 5 eV, but rises to 56 μm² per μm³ by 5 eV. The sphere's plasmon needs ε₁ near −3.5 and a small ε₂.", "From 0.81 eV to 1.22 eV, ε₁ is negative for one polarisation and positive for another, and that is the widest of several such stretches. But to count as hyperbolic it has to be larger in size than ε₂ in both, and no such range is 0.05 eV wide. Within that stretch it comes nearest at 0.96 eV, where ε is −2.4 + 56i across c and 9.3 + 44i along c."]}, "run_times": {"this_property": ["r²SCAN single point with independent-particle optics (12 atoms, 256 k-points, 234 bands, k·p interpolation between the k-points): 4.0 min on 4 vCPUs (Intel Xeon)."]}}